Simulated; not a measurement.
{"formula": "Li2Tl2PuSe4", "space_group": "C2/m", "property": "effective masses", "method": {"name": "r²SCAN+rVV10 without spin–orbit coupling or phonons, as the bare bands' conductivity masses, averaged over each edge's carriers at 300 K", "program": "The DFT code and BoltzTraP2 26.3.1", "known_error": "We have no test on magnets or on bands as narrow as its electrons', whose masses depend strongly on the functional, and whose real carriers often hop as small polarons."}, "notes": ["A carrier's mass is the harmonic mean over directions.", "The distance to the next band is the least at one k-point, among the states within 0.1 eV of the edge.", "The masses are averaged over magnetic domains.", "The moments are held in their order, which a real crystal may have lost at 300 K. Another order, even of nearly the same energy, can halve or double a heavy mass.", "In reality an actinide's 5f bands are much changed by spin–orbit coupling and by correlation, which are left out, so the figures for any edge that is made of them are only a rough guide.", "The remaining notes are on the crystal's structure and ground state.", "A partly filled 5f shell has several states in r²SCAN, and a calculation can end in one that is up to 0.1 eV per atom above the lowest, with another gap and another ranking of the magnetic orders.", "r²SCAN puts the filled 5f levels of plutonium too high and the empty ones too low, so the real gap may be much wider than r²SCAN's.", "r²SCAN+rVV10 can choose the wrong magnetic order, or give one to a crystal that really has none."], "caution": "Some of these results are doubtful; see the notes after them.", "structure": {"cell": {"a": 15.254, "b": 4.227, "c": 7.594, "beta": 111.04}, "sites": [["Li", "4i", 0.3175, 0, 0.0119], ["Tl", "4i", 0.1382, 0, 0.56], ["Pu", "2a", 0, 0, 0], ["Se", "4i", 0.1981, 0, 0.182], ["Se", "4i", 0.4856, 0, 0.2379]], "relaxed_in": "r²SCAN+rVV10", "starting_structure": "a calculated one from the Alexandria database"}, "values": {"electron_mass_mₑ": 6.2, "electron_masses_by_direction_mₑ": {"at 18° from the normal to the bc plane": 4.2, "along b": 5.5, "at 18° from c": 15}, "electron_density_of_states_mass_mₑ": 6.1, "effective_density_of_conduction_states_at_300_K_per_cm3": 3.8e+20, "distance_to_the_next_conduction_band_of_its_spin_eV": 0.08, "hole_mass_mₑ": 0.97, "hole_masses_by_direction_mₑ": {"at 20° from [101]": 0.59, "along b": 0.89, "at 19° from [10−1]": 3.6}, "hole_density_of_states_mass_mₑ": 1.2, "effective_density_of_valence_states_at_300_K_per_cm3": 3.3e+19, "distance_to_the_next_valence_band_of_its_spin_eV": 0.36}, "ground_state": {"method": "r²SCAN+rVV10", "program": "dft", "energy_above_hull_meV_per_atom": 28, "magnetic_order": "antiferromagnetic"}, "notes_on_the_results": {"notes": ["The gap of these bands, 0.39 eV, is well under HSE06's, 1.06, so their edges may be other states than the real ones, or have other shapes.", "The magnetic cell is twice as large as the crystal's primitive cell. That folds the bands, so the next band can be the same one, brought from another wavevector.", "The remaining notes are on the crystal's structure and ground state.", "The ground state's moments on plutonium are the spins alone, without the orbital moments that spin–orbit coupling brings. The real moments on plutonium, and their order, may be quite different, or they may vanish.", "In its magnetic order, a distortion strains the crystal by up to 0.3%, which is averaged out in the structure that is given."]}, "run_times": {"this_property": ["r²SCAN+rVV10 single point with band energies, 6 runs (18 atoms, 100 k-points, spin-polarised): from 1.9 min (bands at 269 k-points) to 17 min (bands at 61 k-points) on 16 vCPUs, summing to 41 min.", "BoltzTraP2, band interpolation and Boltzmann transport (18 atoms, 12 bands, 579 irreducible k-points): 12 s on 4 vCPUs (AMD EPYC).", "Together these used 11 vCPU-hours."]}}